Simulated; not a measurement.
{"formula": "Eu2Ni2Br", "space_group": "P-6m2", "property": "orbital make-up of the electronic states", "method": {"name": "r²SCAN, with Löwdin's projections of the states", "program": "our DFT code", "known_error": "In our tests on 61 crystals, our DFT code and VASP agreed within 0.05 eV on a centre and 1 point on a share nine times in ten, but another choice of orbitals often changes a share by 10 to 60% of itself, and typically moves a centre by 0.1 eV, or by 0.3 for an early metal's d and 0.7 for a metal's p."}, "notes": ["Our DFT code projects the states on free atoms' orbitals, made orthogonal by Löwdin's method, and our own script averages over energy, so counts and shares are approximate.", "The remaining notes are on the crystal's structure and ground state.", "r²SCAN puts Eu's filled 4f levels too high, which narrows the gap of a compound of divalent Eu or closes it, and its volume can be 5% too small.", "r²SCAN can choose the wrong magnetic order in a metal."], "caution": "The crystal's structure or ground state is in some doubt; see the notes after the results.", "values": {"filled_shells": null, "shares_at_the_fermi_level_percent": null}, "structure": {"cell": {"a": 4.025, "c": 8.424}, "sites": [["Eu", "2g", 0, 0, 0.2274], ["Ni", "1c", "1/3", "2/3", 0], ["Ni", "1e", "2/3", "1/3", 0], ["Br", "1d", "1/3", "2/3", 0.5]], "relaxed_in": "r²SCAN", "starting_structure": "a calculated one, made by putting other elements into a structure from the Materials Project or the Crystallography Open Database and relaxing it with the learned potential PET-OMat"}, "ground_state": {"method": "r²SCAN", "program": "our DFT code", "energy_above_hull_meV_per_atom": 0, "magnetic_order": "ferromagnetic", "kind_of_order_is_decided_in_this_method": false}, "notes_on_the_results": {"notes": ["A run for this analysis departs from the ground state's: a moment differs by 0.63 μB. So one of the two isn't converged, or they are in different states. For that reason its figures, which follow, don't count as the crystal's values. Filled states per atom, of the shells that this analysis covers, with their centre, and in brackets their mean energies around the 10% and the 90% mark: Eu 5d, 1.5 electrons at −2.70 eV (−5.69 to −0.53); Eu 4f, 6.9 electrons at −0.28 eV (−0.45 to −0.16); Ni 3d, 8.8 electrons at −2.01 eV (−3.06 to −0.78); Br 4p, 5.3 electrons at −5.57 eV (−6.25 to −4.71). Energies are from the Fermi level, and states are counted down to −12 eV, or −17 for Eu 5d and Br 4p. A shell may have gaps between its marks, and a little weight in a distant band can pull either one far out. The d shell of Eu is wide enough to take in part of its neighbours' states, so its count can be too high.", "A run for this analysis departs from the ground state's: a moment differs by 0.63 μB. So one of the two isn't converged, or they are in different states. For that reason its figures, which follow, don't count as the crystal's values. States at the Fermi level, per eV and per atom of each element: Eu 5d 0.294, Eu 4f 0.990, Ni 3d 0.379 and Br 4p 0.032. So the states there are 16% Eu 5d, 54% Eu 4f, 21% Ni 3d, 1% Br 4p and 9% in other orbitals. The d shell of Eu is wide enough to take in part of its neighbours' states, so its share can be too high. All the states, of both spins, per eV and atom: 0.735 at the Fermi level. Below it they average 5.669 over 0.3 eV and 2.623 over 1.5 eV, and above it 0.578 and 0.580. Within 1.5 eV of the Fermi level, and averaged over about 0.1 eV, that density is highest (9.98) at −0.30 eV, and stays above half of that from −0.42 to −0.12 eV. It is lowest (0.44) at +1.10 eV.", "The remaining notes are on the crystal's structure and ground state.", "The magnetic order is undecided, since the lowest states are too close to rank with confidence."]}, "run_times": {"this_property": ["Our DFT code, r²SCAN single point with density of states, 2 runs (5 atoms, 2,888-point k-mesh for the density of states, spin-polarised): 27 s (500 k-points) and 48 s (1,575 k-points) on 16 vCPUs (AMD EPYC)."]}}